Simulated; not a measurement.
{"formula": "Ac2HgO2S2", "space_group": "P-3m1", "property": "spin–orbit splittings at the band edges", "method": {"name": "r²SCAN with spin–orbit coupling", "program": "dft", "known_error": "In our tests on 11 semiconductors with no atom heavier than tellurium, r²SCAN's split-off energies were typically 5% under the measured ones (in Carrier and Wei, arXiv:cond-mat/0403409), while its gaps are usually too narrow, and its spin splittings have had only one test against measurement (Sakano et al., arXiv:1205.3005)."}, "notes": ["The bands, and so the gap, were made self-consistent with spin–orbit coupling, with no atom moved.", "The crystal has an inversion, which with time reversal keeps every level twofold, so no band's spins are split.", "The remaining notes are on the crystal's structure and ground state.", "The gap in r²SCAN+rVV10 is typically 20 to 30% too narrow, by our tests."], "values": {"r²SCAN_gap_without_the_coupling_eV": 2.15, "r²SCAN_gap_with_the_coupling_eV": 2.07, "valence_top_at": "Γ", "conduction_bottom_at": "Γ", "valence_spin_splitting_meV": 0, "valence_spin_splitting_coefficient_α_eV_Å": 0, "conduction_spin_splitting_meV": 0, "conduction_spin_splitting_coefficient_α_eV_Å": 0}, "structure": {"cell": {"a": 4.242, "c": 11.482}, "sites": [["Hg", "1a", 0, 0, 0], ["Ac", "2d", "1/3", "2/3", 0.3624], ["O", "2d", "1/3", "2/3", 0.5792], ["S", "2c", 0, 0, 0.1994]], "relaxed_in": "r²SCAN+rVV10", "starting_structure": "a calculated one from the Alexandria database"}, "ground_state": {"method": "r²SCAN+rVV10", "program": "dft", "energy_above_hull_meV_per_atom": 103, "magnetic_order": "none"}, "notes_on_the_results": {"notes": ["Without the coupling, neither edge is a threefold level that lies clear of the other bands, so no split-off energy is given."]}, "run_times": {"this_property": ["r²SCAN single point, 2 runs (7 atoms): 12 s (54 k-points) and 23 s (243 k-points) on 4 vCPUs (Intel Xeon).", "r²SCAN single point with band energies, 2 runs (7 atoms, 54 k-points): 6 s (bands at 4 k-points) and 10 s (bands at 57 k-points) on 4 vCPUs (Intel Xeon).", "r²SCAN+SOC single point with band energies (7 atoms, 54 k-points, with a search for the band edges over many further k-points): 40 s on 16 vCPUs (Intel Xeon).", "Together these used 14 vCPU-minutes."]}}